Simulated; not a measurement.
{"formula": "Dy2O3", "space_group": "Ia-3", "property": "point defect", "of": {"defect": "interstitial O"}, "method": {"name": "DD-RSH-CAM supercell at one k-point, with the atoms relaxed from where r²SCAN left them after a search in PBEsol, and corrected for its size, with r²SCAN's changes of energy in a larger supercell of 160 atoms", "program": "VASP 6.6.1, with our DFT code for the band gap and the permittivities, and pydefect 0.10.1 for the correction", "known_error": "This sort of defect wasn't checked systematically, but donors' levels deeper than 0.1 eV were 0.4 eV from measured ones on average, and anion vacancies' 0.2 eV; those tests had no larger supercell and no relaxation in the hybrid."}, "notes": ["Only its likeliest places were calculated, so a lower one may have been missed.", "The remaining notes are on the crystal's structure and ground state.", "Dy is calculated as trivalent, with its 4f electrons held in the core, so their moment and levels are left out. Its PAW file is pslibrary's, regenerated with an added f projector that was set by agreement with VASP.", "The gap in r²SCAN is usually too narrow, but the 4f levels that are left out, above all Pr's and Tb's, can really lie inside a wide gap, and make the real one narrower still."], "caution": "Some of these results are doubtful; see the notes after them.", "structure": {"cell": {"a": 10.598}, "sites": [["Dy", "8a", 0, 0, 0], ["Dy", "24d", 0.2825, 0, 0.25], ["O", "48e", 0.0986, 0.141, 0.6295]], "relaxed_in": "r²SCAN", "starting_structure": "a calculated one from the Materials Project"}, "values": {"stable_charges": null, "transition_levels": null}, "ground_state": {"method": "r²SCAN", "program": "our DFT code", "energy_above_hull_meV_per_atom": 0, "magnetic_order_without_4f_moments": "none"}, "notes_on_the_results": {"notes": ["Charges from +2 to −2 were calculated, in a supercell of 80 atoms whose images lie 10.6 Å apart. There, at one mean-value k-point, away from Γ, VASP relaxed 22 defect structures with PBEsol, and then, with r²SCAN, the best at each charge that the defect held. A relaxation stops, often at its first step in the second functional, once it is predicted to gain under 4 meV more in the first or 8 meV in the second, and that gain is counted. One that runs out of steps may have up to 50 meV left. The size correction (after Kumagai and Oba) uses a static permittivity of 12.8.", "VASP then relaxed the perfect cell and five of the defect's structures in DD-RSH-CAM, on the same lattice. The perfect cell's atoms moved by up to 0.02 Å, which gained 0.08 eV, and the defect's structures were given the same moves beforehand. The valence-band top is the perfect cell's highest level, moved by r²SCAN's step from its k-point to the true top. The gap of 6.91 eV is DD-RSH-CAM's by our DFT code on r²SCAN's structure, plus the 0.02 eV by which relaxing widened it at the cell's k-point. The 4f electrons of Dy are held in the core, so any band edge, level or trapping that they would bring is left out. DD-RSH-CAM's share of exact exchange falls from 100% at short range to 26% at long range, which is the inverse of the crystal's electronic permittivity, and is half way between at 0.4 Å.", "With r²SCAN, VASP also relaxed the states that are stable or nearly so in a larger supercell, of 160 atoms whose images lie 15.0 Å apart, and corrected them likewise. That changed their energies by +0.01 eV at +1, −0.01 eV at 0, −0.09 eV at −1 and −0.13 eV at −2. DD-RSH-CAM wasn't run in that cell, and its energies at those charges are given the same changes.", "Its levels in DD-RSH-CAM aren't settled, since not every run finished soundly.", "Counting from the valence-band top, the study from r²SCAN's energies, in HSE06's gap of 5.5 eV, has (+1/0) at 0.73 eV; (0/−2) at 1.85 eV. That puts (+1/0) 4.76 eV and (0/−2) 3.64 eV below HSE06's conduction-band bottom.", "These further numbers aren't settled. By DD-RSH-CAM's own states, at +1, 0, −1 and −2, (+1/0) lies 1.82 eV above the valence-band top, and (0/−2) lies 2.98 eV above the valence-band top.", "The remaining notes are on the crystal's structure and ground state.", "Only estimates put some other structures of this formula higher, so one may still be lower. They rest partly on a stored DFT result in VASP's r²SCAN+rVV10, shifted by a fit to the scale of our DFT code's r²SCAN, and partly on a structure that a learned potential relaxed, and DFT didn't."]}, "run_times": {"this_property": ["Our DFT code, r²SCAN DFPT permittivity and Born charges with their ground state (40 atoms, 3×3×3 k-mesh): 87 s on 16 vCPUs (AMD EPYC).", "Our DFT code, RPA@r²SCAN dielectric matrix at one q-point with its ground state (40 atoms, 1 k-point, 2,483 empty bands, 100 eV screening cutoff): 50 s on 16 vCPUs (AMD EPYC).", "Our DFT code, DD-RSH-CAM single point (40 atoms, 2×2×2 k-mesh): 90 s on 16 vCPUs (AMD EPYC).", "Our DFT code, DD-RSH-CAM's screened stand-in single point with band energies (40 atoms, 2×2×2 k-mesh, bands at 2 k-points): 3.1 min on 16 vCPUs (AMD EPYC).", "Our DFT code, r²SCAN single point (40 atoms, 3×3×3 k-mesh): 10 s on 4 vCPUs (AMD EPYC).", "Our DFT code, HSE06 single point with band energies (40 atoms, 2×2×2 k-mesh, bands at 2 k-points): 2.6 min on 16 vCPUs (AMD EPYC).", "Our DFT code, r²SCAN single point with band energies (40 atoms, 32 k-points, bands at 4 k-points): 18 s on 4 vCPUs (AMD EPYC).", "Our DFT code, r²SCAN DFPT Γ-point phonons, permittivity and Born charges with their ground state (40 atoms, 3×3×3 k-mesh): 9.3 min on 16 vCPUs (AMD EPYC).", "pydefect, finite-size charge corrections, 25 runs: 2 to 3 s each on 4 vCPUs, summing to 61 s.", "Its runs, timed or not, include those on the perfect crystal, and the semilocal search for the defect's structures."]}}